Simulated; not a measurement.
{"formula": "MgNiFe4O8", "space_group": "R3m", "property": "electric field gradients and quadrupole couplings", "method": {"name": "r²SCAN+U (U = 2.4 eV on Ni and 2.5 eV on Fe)", "program": "our DFT code", "known_error": "In our tests on 74 crystals, none a known magnet or with a U, 83 quadrupole couplings lay typically 10% from the measured ones, but small ones can be far off, and in four salts with nearly degenerate d orbitals Fe's Mössbauer splittings were mostly 1.6 to 3 times too large."}, "notes": ["The gradients are for atoms at rest. Vzz is the tensor's principal value of largest size. A coupling is the size of eQVzz/h, for the isotope's tabulated quadrupole moment Q (Stone, IAEA, INDC(NDS)-0833, 2021). A site's number counts its element's sites in the structure's order.", "The gradient at Ni is less sure than the known error says. In our repeats of gradients over 0.3 × 10²¹ V/m² that passed our other checks, our DFT code's and VASP's sizes differed by over a quarter at 17 of 48 sites of Ni and 12 of 44 of Ir, against 4% of all others.", "The gradients are those of the magnetic state, whose order, uneven filling of the orbitals or slight distortion can give a site a gradient or an asymmetry that the structure's symmetry forbids. Where it makes a site's atoms differ, the largest is given. An NQR line leaves out the hyperfine field of that order, which would split it.", "The remaining notes are on the crystal's structure and ground state.", "In our tests on oxides, the gap in r²SCAN with a U missed measured ones by 0.5 eV on average, and was about as often too wide as too narrow.", "r²SCAN+U can choose the wrong magnetic order, or give one to a crystal that really has none."], "caution": "The crystal's structure or ground state is in some doubt; see the notes after the results.", "structure": {"cell": {"a": 5.962, "c": 14.508}, "sites": [["Mg", "3a", 0, 0, 0], ["Ni", "3a", 0, 0, 0.376], ["Fe", "3a", 0, 0, 0.7546], ["Fe", "9b", 0.1641, 0.8359, 0.2114], ["O", "3a", 0, 0, 0.1354], ["O", "3a", 0, 0, 0.6218], ["O", "9b", 0.1596, 0.8404, 0.4646], ["O", "9b", 0.178, 0.822, 0.9545]], "relaxed_in": "r²SCAN+U (U = 2.4 eV on Ni and 2.5 eV on Fe)", "starting_structure": "a calculated one from the Materials Project"}, "values": {"sites": {"Mg": {"Vzz_1e21_V_per_m2": 0.13, "asymmetry": 0.0, "Vzz_axis": "along c (towards a neighbouring O)", "isotope": "25Mg", "quadrupole_coupling_size_MHz": 0.626, "highest_NQR_line_MHz": 0.188}, "Ni": {"Vzz_1e21_V_per_m2": 1.08, "asymmetry": 0.0, "isotope": "61Ni", "quadrupole_coupling_size_MHz": 4.21, "highest_NQR_line_MHz": 2.11}, "Fe1": {"Vzz_1e21_V_per_m2": 1.15, "asymmetry": 0.0}, "Fe2": {"Vzz_1e21_V_per_m2": 1.79, "asymmetry": 0.38}, "O1": {"Vzz_1e21_V_per_m2": -0.28, "asymmetry": 0.0, "isotope": "17O", "quadrupole_coupling_size_MHz": 0.171, "highest_NQR_line_MHz": 0.051}, "O2": {"Vzz_1e21_V_per_m2": 3.14, "asymmetry": 0.0, "isotope": "17O", "quadrupole_coupling_size_MHz": 1.94, "highest_NQR_line_MHz": 0.583}, "O3": {"Vzz_1e21_V_per_m2": 3.23, "asymmetry": 0.19, "isotope": "17O", "quadrupole_coupling_size_MHz": 2.0, "highest_NQR_line_MHz": 0.596}, "O4": {"Vzz_1e21_V_per_m2": -0.66, "asymmetry": 0.71, "isotope": "17O", "quadrupole_coupling_size_MHz": 0.406, "highest_NQR_line_MHz": 0.113}}}, "ground_state": {"method": "r²SCAN+U", "program": "our DFT code", "energy_above_hull_meV_per_atom": 32, "magnetic_order": "ferrimagnetic"}, "notes_on_the_results": {"notes": ["The remaining notes are on the crystal's structure and ground state.", "Another structure of this formula, one from the Materials Project in space group C2/m, lies 32 meV per atom below the crystal."]}, "run_times": {"this_property": ["Our DFT code, r²SCAN+U single point with electric field gradients (14 atoms, 7×7×7 k-mesh, spin-polarised): 22 s on 16 vCPUs (AMD EPYC)."]}}